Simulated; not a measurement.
{"formula": "MgRh2RuO6", "space_group": "R3", "property": "band gap", "method": {"name": "HSE06, without phonons or spin–orbit coupling", "program": "dft", "known_error": "In our one test on a magnet of a 4d or 5d metal HSE06's gap was about 2 eV wider than the measured one, and in 44 magnetic insulators of 3d metals it missed by 0.7 eV on average."}, "notes": ["The least direct gap is taken within one spin.", "HSE06's band edges were sought on its k-mesh, at points where the ground state's bands lie at or near their edges, and where its own levels pointed to a narrower gap. So a place that symmetry doesn't fix is usually taken from those bands, and is only rough.", "Coordinates of k are in the reciprocal axes of the conventional cell.", "The remaining notes are on the crystal's structure and ground state.", "r²SCAN can choose the wrong magnetic order, or give one to a crystal that really has none."], "caution": "Some of these results are doubtful; see the notes after them.", "values": {"band_gap_eV": 1.64, "gap_type": "indirect", "valence_top_at": "near k = (0.45, −0.06, 0.15)", "conduction_bottom_at": "zone-boundary point k = (0, 0, 1.5)", "least_direct_gap_eV": 1.77, "least_direct_gap_at": "near k = (0.03, 0.24, 0.7)"}, "structure": {"cell": {"a": 5.099, "c": 13.978}, "sites": [["Mg", "3a", 0, 0, 0], ["Rh", "3a", 0, 0, 0.1978], ["Rh", "3a", 0, 0, 0.7021], ["Ru", "3a", 0, 0, 0.5087], ["O", "9b", 0.0007, 0.698, 0.6024], ["O", "9b", 0.0069, 0.3148, 0.1047]], "relaxed_in": "r²SCAN", "starting_structure": "a calculated one from the Alexandria database"}, "ground_state": {"method": "r²SCAN", "program": "dft", "energy_above_hull_meV_per_atom": 40, "band_gap_eV": 0.2, "magnetic_order": "ferromagnetic"}, "notes_on_the_results": {"notes": ["Both edges belong to the minority spin.", "HSE06 can hold up moments and open a false gap in a compound of a 4d or 5d metal that is really a metal, as many ruthenates and molybdates are.", "The remaining notes are on the crystal's structure and ground state.", "A distortion to a lower symmetry strains the crystal by up to 1.1% and shifts atoms by up to 0.04 Å, which is averaged out in the structure that is given.", "The ground state leaves out spin–orbit coupling, which is strong on Ru, and can change or remove the moments, and with them the order and any gap."]}, "run_times": {"this_property": ["HSE06 single point with band energies (10 atoms, 4×4×4 k-mesh, bands at 4 k-points, spin-polarised): 40 s on 16 vCPUs (AMD EPYC)."]}}